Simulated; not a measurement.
{"formula": "C8H8BrNO4S", "space_group": "P-1", "property": "spin–orbit splittings at the band edges", "method": {"name": "r²SCAN with spin–orbit coupling", "program": "dft", "known_error": "In our tests on 11 semiconductors with no atom heavier than tellurium, r²SCAN's split-off energies were typically 5% under the measured ones (in Carrier and Wei, arXiv:cond-mat/0403409), while its gaps are usually too narrow, and its spin splittings have had only one test against measurement (Sakano et al., arXiv:1205.3005)."}, "notes": ["The bands, and so the gap, were made self-consistent with spin–orbit coupling, with no atom moved.", "The crystal has an inversion, which with time reversal keeps every level twofold, so no band's spins are split.", "Coordinates of k are in the reciprocal axes of the conventional cell.", "The remaining notes are on the crystal's structure and ground state.", "In a crystal of molecules, the gap in r²SCAN+rVV10 was typically 35 to 45% narrower than by G₀W₀ in our tests."], "values": {"r²SCAN_gap_without_the_coupling_eV": 3.88, "r²SCAN_gap_with_the_coupling_eV": 3.87, "valence_top_at": "near k = (0.44, 0.54, 0.5)", "conduction_bottom_at": "zone-boundary point k = (0, 0, 0.5)", "valence_spin_splitting_meV": 0, "valence_spin_splitting_coefficient_α_eV_Å": 0, "conduction_spin_splitting_meV": 0, "conduction_spin_splitting_coefficient_α_eV_Å": 0}, "structure": {"cell": {"a": 4.926, "b": 7.909, "c": 12.54, "alpha": 81.66, "beta": 90.53, "gamma": 82.41}, "sites": [["C", "2i", 0.0646, 0.1935, 0.2529], ["C", "2i", 0.0959, 0.0948, 0.6299], ["C", "2i", 0.1257, 0.886, 0.3033], ["C", "2i", 0.1219, 0.1991, 0.9237], ["C", "2i", 0.1563, 0.7884, 0.6793], ["C", "2i", 0.2059, 0.0326, 0.2436], ["C", "2i", 0.238, 0.9341, 0.6202], ["C", "2i", 0.2362, 0.3509, 0.8614], ["H", "2i", 0.1792, 0.5715, 0.9413], ["H", "2i", 0.2314, 0.7591, 0.2969], ["H", "2i", 0.203, 0.9523, 0.9612], ["H", "2i", 0.2212, 0.3394, 0.7757], ["H", "2i", 0.2669, 0.6624, 0.6733], ["H", "2i", 0.3763, 0.0214, 0.19], ["H", "2i", 0.4108, 0.9212, 0.568], ["H", "2i", 0.4539, 0.3395, 0.8825], ["O", "2i", 0.0953, 0.788, 0.0285], ["O", "2i", 0.2496, 0.4877, 0.2565], ["O", "2i", 0.2781, 0.0538, 0.9188], ["O", "2i", 0.3652, 0.3253, 0.1035], ["N", "2i", 0.1033, 0.5154, 0.8817], ["S", "2i", 0.17, 0.3811, 0.1806], ["Br", "2i", 0.2087, 0.2951, 0.55]], "relaxed_in": "r²SCAN+rVV10", "starting_structure": "a measured one from the Crystallography Open Database"}, "ground_state": {"method": "r²SCAN+rVV10", "program": "dft", "energy_above_hull_meV_per_atom": 256, "magnetic_order": "none"}, "notes_on_the_results": {"notes": ["Without the coupling, neither edge is a threefold level that lies clear of the other bands, so no split-off energy is given.", "The remaining notes are on the crystal's structure and ground state.", "Its volume ends 7% smaller than in the measured structure from which it began. The calculation leaves out thermal and zero-point expansion."]}, "run_times": {"this_property": ["r²SCAN single point, 2 runs (46 atoms): 7 s (24 k-points) and 14 s (96 k-points) on 16 vCPUs (AMD EPYC).", "r²SCAN single point with band energies, 3 runs (46 atoms, 24 k-points): from 6 s (bands at 15 k-points) to 23 s (bands at 124 k-points) on 16 vCPUs (AMD EPYC), summing to 46 s.", "r²SCAN+SOC single point with band energies (46 atoms, 24 k-points, with a search for the band edges over many further k-points): 22 s on 16 vCPUs (AMD EPYC).", "Together these used 24 vCPU-minutes."]}}